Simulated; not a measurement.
{"material": "amorphous SiO₂/largely crystalline HfO₂ with an oxide layer of 50% Lu and 50% Nb", "family": "dipole layers between amorphous silica and largely crystalline hafnia", "design": {"dopant": "Nb", "codopant": "Lu", "share": 50}, "added_cations_1e14_per_cm2": {"Lu": 3.63, "Nb": 3.63}, "method": "Learned potentials made this structure. NEP89 quenched the two films, and PET-MAD relaxed them, and then, with every mass set to 25 u, melted the middle of the stack at 5000 K, held it at 3200 K for 4.5 ps, cooled it to 1400 K in 9 ps and then to 100 K, and relaxed it. r²SCAN at 500 eV (PAW, Γ point, dipole correction) then relaxed it for up to 12 steps, towards 0.12 eV/Å. Atoms tagged 0 stayed where the potentials put them, and those tagged 2 moved as one body. The undoped stacks' and crystalline oxides' values were calculated beforehand in the DFT code, with the same PAW files. A threshold shift is the vacuum step of a blank, which is the same stack with a layer of HfO₂, less this stack's.", "check_against_measurements": "This method missed its check: for six elements, differences between mean shifts were 0.32 V off, where 0.25 was allowed and predicting no change gives 0.44. That supports a large change's direction, and not its size. The other quantities are unchecked. No measured shift was compared for Lu. No measured shift was compared for Nb.", "limits": "There is no silicon channel, gate metal or fixed charge, and the layer was put at the interface by hand. The potentials have no explicit long-range electrostatics. PET-MAD's energies favour large dipoles more than r²SCAN's do, so it probably exaggerates differences between layers. The slab's free faces can set its gap. The melt's height is fixed by an assumed volume for each oxide, which the added thickness mostly repeats.", "note": "This is one small glass. Its step scatters from glass to glass by 0.6 to 1.2 V, depending on the layer, so only the mean of many is a prediction. A state's shares are as the DFT code divides it among the atoms, and another division would give other shares.", "zero_of_the_shifts": "The blank only adds HfO₂ to HfO₂, which should shift nothing, yet its vacuum step lies 0.26 ± 0.05 V from that of the stack with no layer, for an unknown cause. So the zero of these shifts is unsure by about that much, and those from the blank were mostly more negative than the measured ones.", "threshold_shift_of_all_cells_V": {"mean": 0.104, "standard_error": 0.074, "cells": 128, "mean_from_the_stack_with_no_layer": 0.369}, "r2SCAN": {"vacuum_step_hafnia_less_silica_eV": -1.136, "slab_gap_eV": 3.178, "highest_filled_state_shares": {"O": 0.95, "Si": 0.0, "Hf": 0.05, "Lu": 0.0, "Nb": 0.0}, "lowest_empty_state_shares": {"O": 0.32, "Si": 0.01, "Hf": 0.04, "Lu": 0.0, "Nb": 0.63}, "threshold_shift_V": 0.16, "largest_force_left_eV_per_angstrom": 0.11, "dopants": {"Lu": {"effective_coordination_number": 4.56, "oxygen_bond_angstrom": 2.157, "share_of_its_oxygens_on_Si": 0.67, "share_of_its_oxygens_on_Hf": 0.28}, "Nb": {"effective_coordination_number": 4.37, "oxygen_bond_angstrom": 1.88, "share_of_its_oxygens_on_Si": 0.29, "share_of_its_oxygens_on_Hf": 0.47}}, "Si_O_Si_bridges": 40, "oxygens_on_one_Si": 16, "O_O_bonds": 0}, "structure_from_the_learned_potentials": {"cell_angstrom": [10.5, 10.5, 30.0], "elements": "O O O O O O Si O Si Si Si O O O O O Si Si Si O O O O O O Si Si Si O O O Si O O O O Si O O O O Si O O O O Si Si O O Si Si O O Si O O O O O Si Si Si Si O O O Si O O O Si O O Hf O O Hf O Hf O O O Hf O Hf O O O O Hf O Hf Hf Hf Hf O O O O O O Hf O O O Hf O Hf O O O O Hf O O Hf Hf O O O Hf O O Hf O Hf O O O Hf Hf O O O Hf Hf O O O O Hf O O O O O O O Lu O Nb Lu Lu O O O Nb O O O Nb O O O Nb Lu O", "tags": "101110011011010001010010011000100001011110010000100011110011111001010101211122122221221112212111211211222111121122221212211221122111221221112221111111111111111111111111", "positions_angstrom": [[7.968, 2.828, 9.936], [5.072, 6.774, 6.71], [4.843, 6.494, 10.218], [8.875, 1.173, 15.564], [1.093, 6.826, 9.899], [7.881, 7.636, 6.373], [1.552, 8.604, 6.716], [6.101, 8.169, 11.107], [4.076, 5.058, 10.014], [4.148, 9.952, 6.548], [8.459, 0.063, 11.903], [2.818, 4.786, 11.128], [2.979, 3.093, 6.618], [0.858, 9.63, 10.04], [3.766, 5.393, 8.44], [9.77, 1.144, 8.805], [4.413, 2.364, 6.849], [4.505, 7.88, 11.631], [8.202, 1.289, 9.209], [4.941, 3.791, 10.384], [1.189, 4.68, 8.2], [5.832, 3.13, 6.541], [10.22, 9.119, 14.152], [2.469, 7.542, 7.58], [9.342, 5.638, 5.652], [9.543, 5.199, 12.938], [9.964, 8.211, 12.842], [9.357, 4.074, 6.099], [6.7, 7.83, 8.565], [0.802, 9.751, 7.579], [2.508, 5.027, 13.923], [0.252, 5.694, 9.06], [4.373, 0.968, 6.001], [9.897, 6.681, 8.06], [2.63, 5.498, 6.117], [7.314, 5.681, 10.006], [3.447, 0.871, 9.002], [0.82, 8.299, 16.561], [3.135, 8.322, 10.813], [6.125, 5.627, 17.842], [8.409, 4.496, 12.019], [7.42, 2.819, 6.821], [1.883, 1.278, 8.819], [5.316, 10.491, 15.4], [0.444, 3.66, 6.011], [4.423, 2.023, 8.438], [1.805, 4.212, 6.743], [0.62, 0.262, 8.819], [8.774, 4.843, 18.398], [3.784, 10.035, 8.141], [9.432, 7.019, 6.52], [6.34, 7.835, 6.987], [2.851, 3.337, 16.053], [9.764, 4.764, 9.883], [6.396, 7.027, 9.954], [9.739, 4.256, 14.252], [8.34, 2.939, 5.413], [7.462, 1.465, 7.754], [8.955, 9.014, 11.879], [3.723, 0.768, 10.566], [1.898, 4.527, 12.486], [8.278, 4.372, 10.382], [2.689, 4.844, 15.537], [3.541, 6.37, 7.166], [8.438, 3.956, 7.497], [7.839, 0.255, 10.37], [2.795, 9.296, 5.843], [7.513, 4.986, 17.384], [5.598, 9.187, 6.423], [0.904, 8.053, 12.142], [0.24, 7.899, 5.976], [1.514, 8.232, 10.644], [7.756, 3.083, 22.569], [7.193, 0.111, 12.946], [2.202, 6.483, 20.506], [8.646, 8.332, 20.924], [7.756, 10.084, 22.57], [3.918, 1.329, 23.066], [9.529, 1.122, 12.444], [1.252, 6.578, 24.161], [7.8, 1.331, 24.526], [10.284, 6.58, 22.767], [10.283, 3.08, 22.769], [5.15, 1.691, 19.328], [2.547, 4.829, 24.537], [1.253, 3.078, 24.162], [3.505, 8.147, 20.965], [3.719, 3.287, 18.861], [6.748, 1.357, 20.589], [7.8, 4.83, 24.524], [6.507, 3.078, 24.156], [8.325, 7.379, 18.374], [9.17, 4.829, 23.054], [2.343, 3.178, 20.448], [2.526, 7.378, 17.122], [7.229, 9.887, 20.428], [0.106, 1.328, 24.582], [7.432, 3.509, 16.624], [1.441, 5.646, 16.31], [5.36, 1.328, 24.587], [3.829, 5.934, 15.974], [1.207, 2.199, 19.111], [1.253, 10.078, 24.162], [0.106, 4.83, 24.583], [2.506, 6.582, 22.58], [8.111, 5.941, 16.186], [8.066, 3.086, 20.388], [8.452, 10.248, 19.008], [10.248, 0.634, 19.438], [10.282, 10.078, 22.77], [0.339, 0.345, 17.527], [5.262, 10.065, 19.578], [5.031, 10.078, 22.774], [6.506, 6.577, 24.155], [2.547, 1.332, 24.538], [5.359, 8.327, 24.587], [4.618, 9.847, 17.243], [9.17, 1.329, 23.054], [9.324, 1.56, 20.983], [2.505, 3.083, 22.579], [7.757, 6.582, 22.569], [4.736, 4.934, 19.104], [1.239, 4.739, 20.612], [2.548, 8.331, 24.536], [3.919, 8.328, 23.064], [3.092, 8.867, 18.386], [9.212, 6.658, 19.926], [5.36, 4.828, 24.587], [7.799, 8.33, 24.524], [3.834, 4.904, 20.919], [3.061, 9.887, 20.178], [1.757, 1.886, 17.031], [0.105, 8.327, 24.584], [5.031, 3.078, 22.774], [6.055, 8.528, 17.598], [6.507, 10.077, 24.156], [9.17, 8.328, 23.054], [8.877, 4.845, 20.939], [3.201, 6.206, 18.716], [4.531, 9.101, 12.908], [5.031, 6.578, 22.772], [3.918, 4.828, 23.066], [2.505, 10.084, 22.58], [1.793, 2.909, 12.64], [0.212, 2.928, 16.378], [1.231, 0.725, 15.262], [6.224, 3.545, 19.554], [8.846, 2.245, 18.574], [4.792, 1.731, 13.197], [4.68, 7.324, 14.542], [4.345, 6.654, 12.652], [5.462, 0.105, 13.589], [10.026, 4.835, 16.319], [10.49, 2.118, 14.029], [0.586, 7.117, 19.577], [9.3, 6.776, 13.273], [1.131, 10.007, 20.176], [10.484, 9.788, 15.906], [6.618, 7.756, 15.02], [0.486, 5.206, 12.205], [3.523, 0.906, 17.978], [7.51, 7.874, 16.665], [3.666, 1.391, 20.818], [6.224, 1.096, 17.597], [3.604, 8.57, 15.945], [7.934, 1.73, 17.044], [3.772, 2.508, 11.586], [8.669, 9.282, 16.362]]}, "structure_after_r2SCAN": {"cell_angstrom": [10.5, 10.5, 30.0], "elements": "O O O O O O Si O Si Si Si O O O O O Si Si Si O O O O O O Si Si Si O O O Si O O O O Si O O O O Si O O O O Si Si O O Si Si O O Si O O O O O Si Si Si Si O O O Si O O O Si O O Hf O O Hf O Hf O O O Hf O Hf O O O O Hf O Hf Hf Hf Hf O O O O O O Hf O O O Hf O Hf O O O O Hf O O Hf Hf O O O Hf O O Hf O Hf O O O Hf Hf O O O Hf Hf O O O O Hf O O O O O O O Lu O Nb Lu Lu O O O Nb O O O Nb O O O Nb Lu O", "tags": "101110011011010001010010011000100001011110010000100011110011111001010101211122122221221112212111211211222111121122221212211221122111221221112221111111111111111111111111", "positions_angstrom": [[7.968, 2.828, 9.926], [5.072, 6.774, 6.71], [4.843, 6.489, 10.213], [8.876, 1.212, 15.429], [1.088, 6.829, 9.894], [7.881, 7.636, 6.373], [1.552, 8.604, 6.716], [6.088, 8.178, 11.091], [4.071, 5.06, 10.011], [4.148, 9.952, 6.548], [8.441, 0.047, 11.864], [2.79, 4.803, 11.093], [2.979, 3.093, 6.618], [0.863, 9.634, 10.038], [3.766, 5.393, 8.44], [9.77, 1.144, 8.805], [4.413, 2.364, 6.849], [4.497, 7.893, 11.626], [8.202, 1.289, 9.209], [4.932, 3.792, 10.39], [1.189, 4.68, 8.2], [5.832, 3.13, 6.541], [10.131, 9.121, 14.111], [2.469, 7.542, 7.58], [9.342, 5.638, 5.652], [9.527, 5.199, 12.918], [9.918, 8.205, 12.802], [9.357, 4.074, 6.099], [6.7, 7.83, 8.565], [0.802, 9.751, 7.579], [2.507, 5.003, 13.865], [0.252, 5.694, 9.06], [4.373, 0.968, 6.001], [9.897, 6.681, 8.06], [2.63, 5.498, 6.117], [7.315, 5.689, 10.012], [3.447, 0.871, 9.002], [0.863, 8.29, 16.453], [3.123, 8.315, 10.813], [6.076, 5.571, 17.788], [8.398, 4.475, 12.011], [7.42, 2.819, 6.821], [1.883, 1.278, 8.819], [5.366, 10.497, 15.361], [0.444, 3.66, 6.011], [4.423, 2.023, 8.438], [1.805, 4.212, 6.743], [0.62, 0.262, 8.819], [8.718, 4.777, 18.34], [3.784, 10.035, 8.141], [9.432, 7.019, 6.52], [6.34, 7.835, 6.987], [2.853, 3.312, 15.983], [9.76, 4.764, 9.877], [6.389, 7.029, 9.951], [9.746, 4.266, 14.233], [8.34, 2.939, 5.413], [7.462, 1.465, 7.754], [8.922, 8.992, 11.814], [3.738, 0.755, 10.564], [1.866, 4.531, 12.443], [8.273, 4.37, 10.375], [2.699, 4.819, 15.474], [3.541, 6.37, 7.166], [8.438, 3.956, 7.497], [7.81, 0.246, 10.342], [2.795, 9.296, 5.843], [7.471, 4.965, 17.31], [5.598, 9.187, 6.423], [0.874, 8.06, 12.133], [0.24, 7.899, 5.976], [1.503, 8.233, 10.642], [7.665, 3.014, 22.509], [7.177, 0.122, 12.903], [2.147, 6.424, 20.441], [8.552, 8.238, 20.875], [7.664, 10.015, 22.51], [3.826, 1.26, 23.007], [9.531, 1.098, 12.371], [1.161, 6.509, 24.102], [7.708, 1.262, 24.467], [10.193, 6.511, 22.708], [10.192, 3.011, 22.71], [5.112, 1.659, 19.256], [2.456, 4.76, 24.478], [1.161, 3.009, 24.102], [3.445, 8.087, 20.9], [3.669, 3.255, 18.791], [6.711, 1.298, 20.508], [7.708, 4.761, 24.465], [6.416, 3.008, 24.096], [8.344, 7.312, 18.305], [9.078, 4.76, 22.994], [2.296, 3.123, 20.387], [2.562, 7.361, 17.036], [7.169, 9.824, 20.373], [0.015, 1.259, 24.522], [7.38, 3.491, 16.536], [1.459, 5.625, 16.248], [5.269, 1.258, 24.528], [3.856, 5.895, 15.903], [1.177, 2.151, 19.049], [1.162, 10.008, 24.102], [0.014, 4.761, 24.524], [2.415, 6.513, 22.521], [8.085, 5.934, 16.135], [8.012, 3.015, 20.308], [8.439, 10.16, 19.013], [10.214, 0.581, 19.376], [10.191, 10.009, 22.711], [0.316, 0.337, 17.461], [5.213, 10.027, 19.492], [4.939, 10.009, 22.715], [6.415, 6.508, 24.096], [2.456, 1.263, 24.479], [5.268, 8.258, 24.527], [4.646, 9.825, 17.192], [9.078, 1.26, 22.995], [9.287, 1.512, 20.916], [2.413, 3.014, 22.519], [7.666, 6.513, 22.509], [4.686, 4.89, 19.06], [1.186, 4.679, 20.517], [2.456, 8.262, 24.476], [3.828, 8.259, 23.005], [3.095, 8.834, 18.31], [9.161, 6.581, 19.893], [5.268, 4.759, 24.527], [7.708, 8.261, 24.464], [3.771, 4.844, 20.864], [3.032, 9.83, 20.11], [1.753, 1.868, 16.977], [0.014, 8.258, 24.524], [4.939, 3.009, 22.715], [6.086, 8.501, 17.552], [6.415, 10.008, 24.097], [9.079, 8.259, 22.994], [8.815, 4.765, 20.886], [3.159, 6.173, 18.651], [4.531, 9.109, 12.893], [4.94, 6.508, 22.713], [3.826, 4.759, 23.006], [2.413, 10.015, 22.52], [1.733, 2.913, 12.584], [0.211, 2.934, 16.36], [1.226, 0.729, 15.197], [6.161, 3.504, 19.524], [8.788, 2.175, 18.475], [4.751, 1.751, 13.194], [4.796, 7.296, 14.527], [4.366, 6.657, 12.644], [5.45, 0.125, 13.555], [10.027, 4.834, 16.314], [10.457, 2.11, 13.979], [0.524, 7.084, 19.564], [9.258, 6.772, 13.233], [1.106, 9.954, 20.08], [10.5, 9.787, 15.845], [6.738, 7.803, 14.949], [0.466, 5.231, 12.177], [3.513, 0.884, 17.883], [7.564, 7.902, 16.628], [3.617, 1.339, 20.75], [6.224, 1.064, 17.552], [3.676, 8.538, 15.876], [7.904, 1.719, 16.919], [3.724, 2.513, 11.576], [8.687, 9.371, 16.403]]}, "run_times": ["melt and quench of 2 cells with the learned potential PET-MAD, 64 runs (168 atoms): 2,389 to 7,216 s each on 4 vCPUs (AMD EPYC, Intel Xeon).", "r²SCAN relaxation, 128 runs (168 atoms): 129 to 948 s each on 16 vCPUs (AMD EPYC, Intel Xeon).", "HSE06 single point, 4 runs (168 atoms): 418 to 875 s each on 16 vCPUs (AMD EPYC, Intel Xeon)."]}